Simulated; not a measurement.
{"formula": "CrFeRh2", "space_group": "I4/mmm", "property": "magnetic ground state among collinear orders", "method": {"name": "r²SCAN", "program": "dft", "known_error": "On metals of V to Ni other than oxides and halides in our tests, it told rightly whether a magnet has a net moment or is an antiferromagnet in 82 of 96, made strong magnets' net moments 14% too large on average, and gave moments to 13 of 22 that have no magnetic order. Its competing phases and elements may have used any of our builds. Put on one zero, their energies agreed within 0.13 meV per atom in nine of ten, but about one magnetic run in fifty ended in another state."}, "notes": ["The moments are spins alone, and a site's is that within a sphere whose radius is about 0.4 of its atom's shortest bond.", "r²SCAN puts the magnetic metals Cr, Fe and Co too low in energy beside many of their compounds, so one that has been made can seem unstable, most of all where that element is among its competing phases.", "Plain r²SCAN's moments in the antiferromagnetic metals that we tested were about right where the measured ones are large, but 1 to 2 μB too high where those are about 2 μB or less. Plain r²SCAN also gives moments, small or large, to many metals that have no magnetic order."], "caution": "Some of these results are doubtful; see the notes after them.", "structure": {"cell": {"a": 3.86, "c": 7.109}, "sites": [["Cr", "2a", 0, 0, 0], ["Fe", "2b", 0, 0, 0.5], ["Rh", "4d", 0, 0.5, 0.25]], "relaxed_in": "r²SCAN", "starting_structure": "a calculated one from the Open Quantum Materials Database"}, "values": {"magnetic_order": "antiferromagnetic", "kind_of_order_is_decided_in_this_method": true, "net_moment_μB_per_formula_unit": 0.0, "site_moments_μB": {"Cr": [2.73, -2.73], "Fe": [3.27, -3.27]}, "list_of_orders": [{"order": "the ground state's order (spins opposed in all of the Cr–Fe pairs at 2.75 Å and none at 3.54 Å)", "energy_meV_per_magnetic_atom": -270}, {"order": "Cr opposed to Fe (spins opposed in all of the Cr–Fe pairs at 2.75 Å and all at 3.54 Å)", "energy_meV_per_magnetic_atom": -212}, {"order": "spins opposed in half of the Cr–Fe pairs at 2.75 Å and none at 3.54 Å", "energy_meV_per_magnetic_atom": -109}, {"order": "spins opposed in half of the Cr–Fe pairs at 2.75 Å and all at 3.54 Å", "energy_meV_per_magnetic_atom": -86}, {"order": "parallel spins", "energy_meV_per_magnetic_atom": 0}]}, "ground_state": {"method": "r²SCAN", "program": "dft", "energy_above_hull_meV_per_atom": 15}, "notes_on_the_results": {"notes": ["By their coarse meshes of k-points, the list's energies can be several meV off.", "Spins are opposed in all of the Cr–Fe pairs at 2.73 Å and in none at 3.55 Å. The spins form alternating (100) layers, 1.9 Å apart.", "This is the lowest state found from 16 collinear starts. The list's distances and energies, per Cr or Fe atom, are from rougher runs with fewer k-points, on one structure close to the final one. With the two compared states relaxed and with the full k-points, this state lies 118 meV per Cr or Fe atom below parallel spins. The list leaves out further states, from +62 up."]}}